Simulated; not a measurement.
{"formula": "LiIn2CrCl6", "space_group": "Fm-3m", "property": "refractive index and optical absorption", "method": {"name": "r²SCAN+U by independent particles, moved to HSE06's gap, without excitons, local fields, phonons or spin–orbit coupling", "program": "dft", "known_error": "We have no test on magnets, and in our tests on 54 other crystals with direct gaps over 1.2 eV, it missed the refractive index measured below the gap by 3% on average."}, "notes": ["In a magnet one shift for all transitions is crude, and those within an ion's own shell, which colour many such crystals, are missing.", "Spin–orbit coupling, which is left out, may change the gap and this spectrum.", "The onsets share the error of HSE06's gap. In our tests on 44 magnetic insulators of 3d metals, HSE06 missed the measured gap, mostly an edge of absorption, by 0.7 eV on average, and was usually too wide.", "The remaining notes are on the crystal's structure and ground state.", "In our tests on five chlorides and bromides, the gap in r²SCAN with a U was up to 1.5 eV too narrow.", "r²SCAN+U can choose the wrong magnetic order, or give one to a crystal that really has none."], "caution": "Some of these results are doubtful; see the notes after them.", "values": {"refractive_index_at_long_wavelengths": 2.07, "electronic_permittivity": 4.27, "refractive_index_at_589_nm": 2.15, "abbe_number": null, "onset_of_direct_absorption_at_1_per_μm_eV": 3.87, "onset_above_band_gap_eV": 1.29, "onset_of_direct_absorption_at_10_per_μm_eV": 4.17, "direct_absorption_at_589_nm_per_μm": 0, "efficiency_of_an_ideal_solar_cell_0.5_μm_thick_by_direct_absorption_percent": 1.9}, "structure": {"cell": {"a": 9.813}, "sites": [["Li", "4a", 0, 0, 0], ["In", "8c", 0.25, 0.25, 0.25], ["Cr", "4b", 0.5, 0.5, 0.5], ["Cl", "24e", 0.2598, 0, 0]], "relaxed_in": "r²SCAN+U (U = 1 eV on Cr)", "starting_structure": "a calculated one from the Alexandria database"}, "ground_state": {"method": "r²SCAN+U", "program": "dft", "energy_above_hull_meV_per_atom": 38, "magnetic_order": "antiferromagnetic"}, "notes_on_the_results": {"notes": ["Every transition is moved up by 0.80 eV, which makes the least direct gap 2.58 eV, as in HSE06. That is also its band gap.", "The transition across r²SCAN+U's least direct gap is weak: its Kane energy 2|p|²/m is 0.03 eV, as a mean over polarisations. That is summed over the 2 transitions within about 0.03 eV of the lowest. The first transition at that point whose mean Kane energy is 1 eV or more lies 1.99 eV higher.", "Direct absorption that is under 1 per μm, but can still matter in a thick piece, begins at the least direct gap of 2.58 eV.", "The polarisations' onsets lie close together: their spread, from where one reaches 1 per μm to where all do, is 0.01 eV.", "Up to 10 eV, the mean ε₂, smoothed by 0.1 eV, has peaks of 2.2 at 4.3 eV and 9.5 at 5.6 eV.", "The index rises by 0.0672 from 656 to 486 nm, for an Abbe number of 17.1, which doesn't count, since the crystal absorbs at or near those wavelengths.", "Sunlight (AM1.5G) offers 5.2 mA/cm² above the band gap of 2.58 eV, of which a film 500 nm thick on a mirror, with no reflection at its front, absorbs 0.9. With only the radiative loss of a perfect absorber with that gap, a film's efficiency would be 1.9%.", "The order of its spins splits polarisations that the given structure makes alike, so the spread of the onsets is unsure, and the birefringence may owe something to that order."]}, "run_times": {"this_property": ["HSE06 single point with band energies (20 atoms, 3×3×3 k-mesh, bands at 5 k-points, spin-polarised): 93 s on 16 vCPUs (Intel Xeon).", "r²SCAN+U single point with independent-particle optics (20 atoms, 108 k-points, 182 bands, k·p interpolation between the k-points, spin-polarised): 1.8 min on 16 vCPUs (Intel Xeon).", "r²SCAN+U single point with independent-particle optics (20 atoms, 108 k-points, 1 k-point for the optics, 45 empty bands, spin-polarised): 30 s on 16 vCPUs (Intel Xeon).", "Together these used 61 vCPU-minutes."]}}